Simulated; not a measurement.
{"formula": "K3USn2Se6", "space_group": "C2/m", "property": "refractive index and optical absorption", "method": {"name": "r²SCAN+rVV10 by independent particles, moved to HSE06's gap, without excitons, local fields, phonons or spin–orbit coupling", "program": "dft", "known_error": "We have no test on magnets, and in our tests on 54 other crystals with direct gaps over 1.2 eV, it missed the refractive index measured below the gap by 3% on average."}, "notes": ["In a magnet one shift for all transitions is crude, and those within an ion's own shell, which colour many such crystals, are missing. With uranium, spin–orbit coupling could lower the edge by anything from almost nothing to about 1.2 eV, and no value from this spectrum is corrected for that. If p, d or f levels of uranium form a band edge, spin–orbit coupling mixes them, which can brighten a weak or forbidden transition, though not one that parity forbids, and can shrink the spread between polarisations. r²SCAN+rVV10 misplaces the f levels of uranium, so the transitions from or to them are unreliable.", "Spin–orbit coupling, which is left out, splits a partly filled f shell, and may change the gap and this spectrum markedly.", "The onsets share the error of HSE06's gap. We have no test on such magnets, and in our tests on four magnetic dioxides of actinides HSE06 missed the measured gap by 0.3 eV on average.", "The remaining notes are on the crystal's structure and ground state.", "A partly filled 5f shell has several states in r²SCAN, and a calculation can end in one that is up to 0.1 eV per atom above the lowest, with another gap and another ranking of the magnetic orders.", "The ground state's moments on uranium are the spins alone, without the orbital moments that spin–orbit coupling brings. The real moments on uranium, and their order, may be quite different, or they may vanish.", "r²SCAN puts the filled 5f levels of uranium too high and the empty ones too low, so the real gap may be much wider than r²SCAN's.", "r²SCAN+rVV10 can choose the wrong magnetic order, or give one to a crystal that really has none."], "values": {"refractive_index_at_long_wavelengths": 2.74, "electronic_permittivity": 7.5, "refractive_index_at_589_nm": 2.97, "refractive_index_at_589_nm_by_polarisation": {"perpendicular to the ab plane": 2.62, "at 27° from b": 3.12, "at 27° from a": 3.19}, "birefringence_at_long_wavelengths": 0.48, "birefringence_at_589_nm": 0.569, "abbe_number": null, "onset_of_direct_absorption_at_1_per_μm_eV": 1.53, "onset_above_band_gap_eV": 0.27, "onset_of_direct_absorption_at_10_per_μm_eV": 2.05, "direct_absorption_at_589_nm_per_μm": 12, "efficiency_of_an_ideal_solar_cell_0.5_μm_thick_by_direct_absorption_percent": 25.1}, "structure": {"cell": {"a": 7.474, "b": 12.929, "c": 7.775, "beta": 108.63}, "sites": [["K", "2a", 0, 0, 0], ["K", "4g", 0, 0.3249, 0], ["U", "2d", 0, 0.5, 0.5], ["Sn", "4h", 0, 0.1651, 0.5], ["Se", "4i", 0.2592, 0, 0.7085], ["Se", "8j", 0.2242, 0.3442, 0.7062]], "relaxed_in": "r²SCAN+rVV10", "starting_structure": "a calculated one from the Alexandria database"}, "ground_state": {"method": "r²SCAN+rVV10", "program": "dft", "energy_above_hull_meV_per_atom": 0, "magnetic_order": "antiferromagnetic"}, "notes_on_the_results": {"notes": ["Every transition is moved up by 0.52 eV, which makes the least direct gap 1.32 eV, as in HSE06. The band gap in HSE06 is 1.26 eV, and without phonons nothing is absorbed between the two.", "The transition across r²SCAN+rVV10's least direct gap is forbidden or nearly so: its Kane energy 2|p|²/m is under 0.01 eV. The first transition at that point whose mean Kane energy is 1 eV or more lies 2.13 eV higher.", "Some polarisation reaches 1 per μm at 1.50 eV, and at 2.15 eV all of them do, a spread of 0.66 eV. The first polarisation lies at 29° from a and the last perpendicular to the ab plane, 89° apart.", "Up to 8 eV, the mean ε₂, smoothed by 0.1 eV, has 5 peaks, of which the lowest in energy and the most prominent are 2.9 at 2.1 eV, 10 at 3.7 eV, 12 at 4.9 eV and 8.5 at 6.2 eV.", "Light of 589 nm lies above the direct gap, so the index there is the real part of a complex one, which we haven't tested and which can change fast with the wavelength. The mean index doesn't rise from 656 nm to 486, where it is 3.05 and 3.00, so it has no Abbe number.", "Sunlight (AM1.5G) offers 37.1 mA/cm² above the band gap of 1.26 eV, of which a film 500 nm thick on a mirror, with no reflection at its front, absorbs 28.5 by direct transitions. With only the radiative loss of a perfect absorber with that gap, a film's efficiency would be 25.1%."]}, "run_times": {"this_property": ["HSE06 single point with band energies, 2 runs (24 atoms, 12 k-points, bands at 8 k-points, spin-polarised): 23 to 50 min each on 32 vCPUs (Intel Xeon).", "PBEsol+U single point, with its SCF unconverged (24 atoms, 4 k-points, spin-polarised): 2.2 min on 4 vCPUs (Intel Xeon).", "PBEsol+U single point, 2 runs (24 atoms, 4 k-points, spin-polarised): 34 s to 8.0 min each on 4 vCPUs (Intel Xeon).", "PBEsol+U search for the lowest filling of the orbitals (24 atoms, 4 k-points, spin-polarised, light settings): 9.1 min on 4 vCPUs (Intel Xeon).", "r²SCAN+rVV10 single point with independent-particle optics, 2 runs (24 atoms, 90 k-points, spin-polarised): 4.2 min (1 k-point for the optics, 62 empty bands) and 70 min (149 empty bands, k·p interpolation between the k-points) on 16 vCPUs.", "Together these used 60 vCPU-hours."]}}